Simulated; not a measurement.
{"formula": "Ba2Ag2ZnO2Se2", "space_group": "Cmce", "property": "refractive index and optical absorption", "method": {"name": "r²SCAN by independent particles, moved to HSE06's gap, without excitons, local fields, phonons or spin–orbit coupling", "program": "dft", "known_error": "In our tests on 54 crystals with direct gaps over 1.2 eV, it missed the refractive index measured below the gap by 3% on average, while Abbe numbers were about a quarter too high, and absorption near the edge was often only half the measured."}, "notes": ["The onsets share the error of HSE06's gap. In our tests on 80 compounds of Cu or Ag, HSE06 missed the measured gap by 0.35 eV on average, and was usually too narrow.", "The remaining notes are on the crystal's structure and ground state.", "r²SCAN puts Cu's and Ag's filled d levels too high, so such a compound's gap is typically 0.6 to 1.1 eV too narrow, and can close."], "caution": "Some of these results are doubtful; see the notes after them.", "structure": {"cell": {"a": 20.159, "b": 6.063, "c": 6.063}, "sites": [["Ag", "8e", 0.25, 0.2476, 0.25], ["Ba", "8d", 0.4131, 0, 0], ["Zn", "4a", 0, 0, 0], ["O", "8f", 0, 0.2156, 0.2156], ["Se", "8d", 0.163, 0, 0]], "relaxed_in": "r²SCAN", "starting_structure": "a calculated one from the Materials Project"}, "values": {"refractive_index_at_long_wavelengths": 2.45, "electronic_permittivity": 6.02, "refractive_index_at_589_nm": 2.7, "refractive_index_at_589_nm_by_polarisation": {"along a": 2.74, "along b": 2.69, "along c": 2.69}, "birefringence_at_long_wavelengths": 0.097, "birefringence_at_589_nm": 0.053, "abbe_number": null, "onset_of_direct_absorption_at_1_per_μm_eV": 2.07, "onset_above_band_gap_eV": 0.05, "onset_of_direct_absorption_at_10_per_μm_eV": 3.36, "direct_absorption_at_589_nm_per_μm": 1.3, "efficiency_of_an_ideal_solar_cell_0.5_μm_thick_by_direct_absorption_percent": 19.8}, "ground_state": {"method": "r²SCAN", "program": "dft", "energy_above_hull_meV_per_atom": 21, "magnetic_order": "none"}, "notes_on_the_results": {"notes": ["Every transition is moved up by 0.49 eV, which makes the least direct gap 2.02 eV, as in HSE06. That is also its band gap.", "The transition across r²SCAN's least direct gap, at Γ, is allowed: its Kane energy 2|p|²/m is 2.32 eV, as a mean over polarisations (0.00 along a, 3.5 along b and 3.5 along c). That is summed over the 2 transitions within about 0.03 eV of the lowest.", "Some polarisation reaches 1 per μm at 2.04 eV, and at 2.74 eV all of them do, a spread of 0.69 eV. By axis, it is first reached at 2.74 eV along a, 2.04 eV along b and 2.04 eV along c.", "Up to 9 eV, the mean ε₂, smoothed, has peaks of 6.6 at 3.9 eV, 7.0 at 5.5 eV, 7.4 at 6.5 eV and 7.4 at 7.6 eV.", "Light of 589 nm lies above the direct gap, so the index there is the real part of a complex one, which we haven't tested and which can change fast with the wavelength. The mean index rises by 0.1304 from 656 to 486 nm, for an Abbe number of 13.1, which doesn't count, since the crystal absorbs at or near those wavelengths.", "Sunlight (AM1.5G) offers 14.2 mA/cm² above the band gap of 2.02 eV, of which a film 500 nm thick on a mirror, with no reflection at its front, absorbs 12.5. With only the radiative loss of a perfect absorber with that gap, a film's efficiency would be 19.8%.", "Spin–orbit coupling, which is left out, narrows the band gap by 0.09 eV, and may move the onsets by as much."]}, "run_times": {"this_property": ["HSE06 single point (18 atoms, 36 k-points): 33 s on 16 vCPUs (AMD EPYC).", "r²SCAN single point with independent-particle optics, 2 runs (18 atoms, 48 k-points): 41 s (1 k-point for the optics, 50 empty bands) and 13 min (91 empty bands) on 4 vCPUs (AMD EPYC).", "Together these used 62 vCPU-minutes."]}}